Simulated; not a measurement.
{"formula": "NiPt2", "space_group": "C2/m", "property": "altermagnetism and spin splitting", "method": {"name": "r²SCAN", "program": "dft", "known_error": "Its classing of a given order agreed with a second analysis for all 137 antiferromagnets in our tests, so it is as sure as the calculated order and structure."}, "notes": ["The values leave out spin–orbit coupling.", "The remaining notes are on the crystal's structure and ground state.", "r²SCAN can give a metal moments that are too large, or that the real one lacks, and can choose the wrong order."], "caution": "The crystal's structure or ground state is in some doubt; see the notes after the results.", "structure": {"cell": {"a": 9.029, "b": 2.742, "c": 7.485, "beta": 114.91}, "sites": [["Ni", "4i", 0.1736, 0, 0.0906], ["Pt", "4i", 0.169, 0, 0.5914], ["Pt", "4i", 0.4901, 0, 0.221]], "relaxed_in": "r²SCAN", "starting_structure": "a calculated one from the Alexandria database"}, "values": {"is_altermagnet": false, "largest_spin_moment_within_a_sphere_μB": 1.09}, "ground_state": {"method": "r²SCAN", "program": "dft", "energy_above_hull_meV_per_atom": 30, "magnetic_order": "antiferromagnetic", "kind_of_order_is_decided_in_this_method": false}, "notes_on_the_results": {"notes": ["In the calculated order, spins are parallel out to 5.48 Å, and opposed in all of the Ni–Ni pairs at 5.85 Å and in none at 6.11 Å. The real crystal's pattern can be another.", "It isn't an altermagnet, since a translation takes one spin's atoms to the other's, which makes the two spins' bands the same at every k-point. None of the orders that were searched is one.", "The remaining notes are on the crystal's structure and ground state.", "The crystal lies 30 meV per atom above another structure of this formula, one from Alexandria in space group I4/mmm.", "The magnetic order is undecided, since the lowest states are too close to rank with confidence."]}}